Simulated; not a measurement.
{"formula": "Ti4GaSn", "space_group": "C2/m", "property": "electric field gradients and quadrupole couplings", "method": {"name": "r²SCAN", "program": "dft", "known_error": "In our tests on 74 crystals, 83 quadrupole couplings of various elements lay typically 10% from the measured ones, and within 25% four times in five, though small ones can be far off."}, "notes": ["The gradients are for atoms at rest. Vzz is the tensor's principal value of largest size. A coupling is the size of eQVzz/h, for the isotope's tabulated quadrupole moment Q (Stone, IAEA, INDC(NDS)-0833, 2021). A site's number counts its element's sites in the structure's order.", "Spin–orbit coupling is left out, which can move the gradients at and beside Sn. In our tests it moved some heavy elements' by next to nothing, and Bi's in Bi₂Se₃ by over half."], "caution": "Some of these results are doubtful; see the notes after them.", "structure": {"cell": {"a": 9.64, "b": 3.64, "c": 6.198, "beta": 108.51}, "sites": [["Ti", "4i", 0.3315, 0, 0.6761], ["Ti", "4i", 0.3343, 0, 0.1561], ["Ga", "2a", 0, 0, 0], ["Sn", "2c", 0, 0, 0.5]], "relaxed_in": "r²SCAN", "starting_structure": "a calculated one from the Alexandria database"}, "values": {"sites": {"Ti1": {"Vzz_1e21_V_per_m2": -1.73, "asymmetry": 0.8, "isotope": "49Ti", "quadrupole_coupling_size_MHz": 10.3, "highest_NQR_line_MHz": 2.07}, "Ti2": {"Vzz_1e21_V_per_m2": 1.34, "asymmetry": 0.67, "isotope": "49Ti", "quadrupole_coupling_size_MHz": 7.98, "highest_NQR_line_MHz": 1.63}, "Ga": {"Vzz_1e21_V_per_m2": 7.87, "asymmetry": 0.2, "Vzz_axis": "along c (towards a neighbouring Sn)", "isotope": "69Ga", "quadrupole_coupling_size_MHz": 32.5, "highest_NQR_line_MHz": 16.4}, "Sn": {"Vzz_1e21_V_per_m2": 9.86, "asymmetry": 0.12}}}, "ground_state": {"method": "r²SCAN", "program": "dft", "energy_above_hull_meV_per_atom": 72, "magnetic_order": "none"}, "notes_on_the_results": {"notes": ["By Löwdin's projections, Ga's p orbital along the axis of Vzz holds 0.76 electrons, and the two across it 0.98 each on average. These counts move charge from anions to cations, so they compare only between sites with like neighbours, and to about 0.03 electron. In our tests such counts followed large changes of a gradient, but not always those of about 10%.", "At Ti1, Ti2 and Sn, a coarser mesh of k-points may change the gradient by up to a quarter, or by 0.04 × 10²¹ V/m² where it is small.", "The remaining notes are on the crystal's structure and ground state.", "Another structure of this formula, one from OQMD in space group P-6m2, lies 31 meV per atom below the crystal."]}, "run_times": {"this_property": ["r²SCAN single point with electric field gradients, 2 runs (6 atoms): 30 s (1,944 k-points) and 52 s (4,032 k-points) on 16 vCPUs (Intel Xeon).", "r²SCAN single point (6 atoms, 972 k-points): 73 s on 4 vCPUs (Intel Xeon).", "Together these used 27 vCPU-minutes."]}}